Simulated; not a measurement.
{"formula": "YScIn2O6", "space_group": "R3", "property": "relaxed structure and formation energy", "method": {"name": "r²SCAN", "program": "dft", "known_error": "On oxides and halides in our tests, it missed measured formation enthalpies by 0.07 eV per atom and volumes by 1% on average. Its competing phases and elements may have used any of our builds. Put on one zero, their energies agreed within 0.13 meV per atom in nine of ten, but about one magnetic run in fifty ended in another state."}, "notes": ["A learned potential took the relaxation's first steps, and DFT finished it. No distortion of lower symmetry was looked for, except any that an order of spins or orbitals brings, so the crystal may be unstable against one.", "The hull is built from a list of measured and predicted phases of these elements, in the same method. Most of those were relaxed by a learned potential and then loosely by DFT, which in a few left the potential's cell as it was.", "In our tests the cohesive energies of 22 transition metals missed by 0.4 eV per atom on average, and a compound carries its elements' errors in proportion.", "A label such as In1 counts that element's sites, in the structure's order.", "Our list of phases has no other structure of this formula, so none was compared.", "The gap in r²SCAN is typically 20 to 30% too narrow, by our tests."], "values": {"formation_energy_eV_per_atom": -2.801, "energy_above_hull_meV_per_atom": 58, "cohesive_energy_eV_per_atom": 5.8, "band_gap_eV": 3.38, "gap_is_direct": false, "least_direct_gap_eV": 3.43, "density_g_per_cm3": 5.89, "volume_Å3_per_atom": 12.94, "magnetic_order": "none", "dimensions_of_bonding": 3, "is_polar": true, "nearest_neighbours_Å": {"Sc–O": 2.1, "In–O": 2.12, "Y–O": 2.2}, "neighbours": {"Y": "6 O (3 at 2.20 and 3 at 2.36 Å) [YO₆ octahedron, angles 77 to 106°]", "Sc": "6 O (3 at 2.10 and 3 at 2.18 Å) [ScO₆ octahedron, angles 78 to 103°]", "In1": "6 O (3 at 2.14 and 3 at 2.27 Å) [InO₆ octahedron, angles 75 to 104°]", "In2": "6 O (3 at 2.12 and 3 at 2.27 Å) [InO₆ octahedron, angles 80 to 104°]", "O1": "2 In at 2.12 and 2.27 Å, 1 Sc at 2.18 Å and 1 Y at 2.20 Å", "O2": "1 Sc at 2.10 Å, 2 In at 2.14 and 2.27 Å and 1 Y at 2.36 Å"}, "shortest_distances_of_other_pairs_Å": {"Sc–In": 3.11, "Y–In": 3.16, "Y–Sc": 3.96, "In–In": 3.99}, "lowest_mixture_of_other_formulas": [{"formula": "In2O3", "space_group": "Ia-3", "share_of_atoms": 0.5, "formation_energy_eV_per_atom": -1.851, "structure_is_from": "the Materials Project"}, {"formula": "Y3ScO6", "space_group": "R-3", "share_of_atoms": 0.333, "formation_energy_eV_per_atom": -3.873, "structure_is_by_analogy": true}, {"formula": "Sc2O3", "space_group": "Ia-3", "share_of_atoms": 0.167, "formation_energy_eV_per_atom": -3.857, "structure_is_from": "the Materials Project"}], "energy_above_that_mixture_meV_per_atom": 58}, "structure": {"cell": {"a": 5.528, "c": 14.673}, "sites": [["Y", "3a", 0, 0, 0], ["Sc", "3a", 0, 0, 0.493], ["In", "3a", 0, 0, 0.281], ["In", "3a", 0, 0, 0.7845], ["O", "9b", 0.0136, 0.7191, 0.391], ["O", "9b", 0.0309, 0.3575, 0.5541]], "relaxed_in": "r²SCAN", "before_relaxation": {"source": "a calculated one from the Alexandria database", "space_group": "R3", "cell": {"a": 5.586, "c": 14.862}, "sites": [["Y", "3a", 0, 0, 0], ["Sc", "3a", 0, 0, 0.4933], ["In", "3a", 0, 0, 0.2811], ["In", "3a", 0, 0, 0.7847], ["O", "9b", 0.0109, 0.7177, 0.3921], ["O", "9b", 0.0319, 0.356, 0.555]]}}, "notes_on_the_results": {"notes": ["Through its 6 O, Y shares a face with 1 In, edges with 3 In, and corners with 6 Sc and 3 In. Through its 6 O, Sc shares a face with 1 In, edges with 3 In, and corners with 6 Y and 3 In. Through its 6 O, In1 shares a face with 1 Sc, edges with 3 Y, and corners with 3 Sc and 6 In (In–O–In 130 to 135°). Through its 6 O, In2 shares a face with 1 Y, edges with 3 Sc, and corners with 3 Y and 6 In (In–O–In 130 to 135°).", "The formation energy is relative to hcp Y (ferromagnetic in r²SCAN, unlike the real metal; the moments lower that metal by about 40 meV per Y atom), hcp Sc (ferromagnetic in r²SCAN, unlike the real metal; the moments lower that metal by about 40 meV per Sc atom), tetragonal In and O₂ molecules.", "No moments survive from a start with parallel spins.", "The band gap is indirect, from a point near k = (0.33, 0.31, 0.11) to Γ. The least direct gap lies at Γ. Here k is in the reciprocal axes of the conventional cell."]}, "run_times": {"relaxation_and_ground_state": ["The learned potential PET-MAD, first guess at the structure, which DFT may not use (10 atoms): 14 s on 4 vCPUs (AMD EPYC).", "r²SCAN single point, 2 runs (10 atoms): 9 s (4×4×4 k-mesh, spin-polarised) and 13 s (7×7×7 k-mesh) on 4 vCPUs (AMD EPYC).", "r²SCAN relaxation (10 atoms, 4×4×4 k-mesh, 5 steps): 12 s on 4 vCPUs (AMD EPYC).", "r²SCAN single point with band energies, 2 runs (10 atoms, 4×4×4 k-mesh): 9 s (bands at 22 k-points) and 15 s (bands at 89 k-points) on 4 vCPUs (AMD EPYC).", "Together these used 4.8 vCPU-minutes."]}}